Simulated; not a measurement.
{"step": "CH2OH* → HCHO* + H*", "face": "Ir(211)", "about": "Part of a network of reactions for the thermal atomic layer deposition of Ir on itself. The slab was cut from the crystal at rev-vdW-DF2's lattice (a = 3.859 Å), and is 8.5 Å thick, with its lowest 50% of atoms held. It has (111) terraces three atoms wide, between (100) steps. In rev-vdW-DF2's tests of this slab with Cl, CO and an adatom, a finer k-mesh than the energies' moved an energy of adsorption by up to 0.008 eV (0.4%), a wider cell (where the site was the same) by 0.009 eV (0.5%), and more held layers by 0.02 eV (1.2%), where the percentages are of those energies' mean size.", "method": "Plane-wave PAW DFT in our DFT code. rev-vdW-DF2 made the structures and vibrations, from starts that learned potentials proposed, and r²SCAN+rVV10, optB88-vdW and RPBE are single points on those structures. optB88-vdW is close kin to rev-vdW-DF2, so their agreement shows little, and RPBE has no dispersion, so it binds large fragments too weakly. A star marks what is adsorbed. Each fragment is alone in its cell on a clean face, where a film that grows is crowded and rough. Energies are electronic, with no zero-point energy unless they say so. The slab is Ir72, with its lowest 36 atoms held, in a cell of 1.09 nm² by 25 Å, with a dipole correction. Its k-mesh is 2×2 shifted for structures and 3×3 shifted for energies, which are extrapolated from a Gaussian smearing of 0.2 eV. Each energy had a search for lower electronic states. rev-vdW-DF2's also tested for a magnet, and the other methods have spin only where it found one. Wavenumbers are with the slab held still, so by the reduced mass the stretch of a bond to one of its atoms is too low, by up to about half where that atom is much the lighter. Reactants and products are each at their lowest found, and apart, from runs that aren't among those timed here. Atoms count as bonded within 1.22 times the sum of their covalent radii plus 0.1 Å, and hollows of different stacking aren't told apart.", "search": "The learned potential PET-MAD began 18 scans and 40 guesses with the bonds half made, and refined the lowest, which it also tried at 24 other places. Another learned potential climbed from 32 copies of the lowest tops. DFT tried 2 of the lowest paths, and a lower one may exist. Moves between sites and conformers are taken to be faster than the step. One calculator jumped between all these structures, which is the likely cause of any warning on its trajectory's energy.", "known_errors": ["Against 15 barriers of small molecules on Ru, Rh, Ir and NiAl, derived from measurements (three are those of functionals that match molecular beams, one of them RPBE), the mean absolute error was 0.41 eV (46% of the mean size) in rev-vdW-DF2, 0.50 (55%) in r²SCAN+rVV10, 0.35 (39%) in optB88-vdW and 0.16 (18%) in RPBE. On average rev-vdW-DF2 put the 7 from the gas 0.56 eV (77%) too low, the 5 splittings on the surface 0.29 eV (31%) too low and the 3 recombinations 0.28 eV (22%) too high. In rev-vdW-DF2, 29 differences between them of over 0.2 eV (0.87 on average) were 58% off, and 86% had the right sign. So rev-vdW-DF2 missed our pass mark (0.2 eV and 25%, with differences under 50% off and 85% right in sign). RPBE met it. Trends between faces are barely tested. No measured case had a halogen, a precursor or a large ligand, or was on Mo or a silicide.", "A random 162 steps were searched again on PET-MAD alone, about three times as hard and from another seed. In rev-vdW-DF2 its top was over 0.1 eV lower (about 14% of a typical barrier) in 24, and that much higher in 11. Only 10 of the lower ones were converged saddles that lead to the products, and those were at most 0.5 eV lower.", "As a test of the program alone, VASP made r²SCAN+rVV10 single points on the same structures for 1099 steps of smaller fragments without spin. Its barriers differed from our DFT code's by a mean 0.004 eV (0.6% of their mean size), and by at most 0.03."], "outcome": "The top is a saddle that was converged on DFT's forces, with a negative curvature along its mode. DFT relaxations from its two sides gave the structures before and after it. Those could stop at 0.05 eV/Å, so either may be a shelf and no true minimum.", "top_above_the_reactants_eV": {"rev-vdW-DF2": 0.59, "r²SCAN+rVV10": 0.63, "optB88-vdW": 0.64, "RPBE": 0.69, "range": "0.10 eV, 16% of their mean size (0.05 eV without RPBE)"}, "reaction_energy_eV": {"rev-vdW-DF2": -0.47, "r²SCAN+rVV10": -0.51, "optB88-vdW": -0.45, "RPBE": -0.49, "range": "0.06 eV, 12% of their mean size (0.06 eV without RPBE)", "signs": "agree"}, "rates": {"about": "By transition-state theory, at kT/h over the highest in free energy of the top and the two sides, with no tunnelling, diffusion or count of equivalent paths. Where two fragments meet, a constant is per site, and is to be multiplied by both coverages. The adsorbate's atoms vibrate harmonically on a rigid slab, with imaginary modes and those under 50 cm⁻¹ raised to that, which understates the entropy of what is loosely bound.", "°C": [200, 300, 400], "forward": {"rev-vdW-DF2_zero_point_change_to_the_top_eV": -0.2, "rev-vdW-DF2_prefactor_over_the_top_at_300_°C_per_s": "2.5e+12", "log10_rate_constant_per_s": {"rev-vdW-DF2": [8.2, 9.0, 9.5], "r²SCAN+rVV10": [7.7, 8.5, 9.2], "optB88-vdW": [7.7, 8.5, 9.2], "RPBE": [7.1, 8.0, 8.7], "range": [1.1, 1.0, 0.8], "range_without_RPBE": [0.5, 0.5, 0.3]}}, "backward": {"rev-vdW-DF2_zero_point_change_to_the_top_eV": -0.04, "rev-vdW-DF2_prefactor_over_the_top_at_300_°C_per_s": "4.0e+12", "log10_rate_constant_per_s": {"rev-vdW-DF2": [1.7, 3.7, 5.0], "r²SCAN+rVV10": [0.7, 2.8, 4.3], "optB88-vdW": [1.4, 3.4, 4.8], "RPBE": [0.4, 2.5, 4.1], "range": [1.3, 1.2, 0.9], "range_without_RPBE": [1.0, 0.9, 0.7]}}}, "in_rev-vdW-DF2": {"apart": {"CH2OH*": "C to 1 Ir; O to 1 Ir", "HCHO*": "C to 1 Ir; O to 1 Ir", "H*": "H to 2 Ir"}, "along_the_path": {"before": {"eV_against_the_top_on_the_structures_mesh": -0.58, "parting_O4–H5_Å": 0.99, "bonded": "C to 1 Ir; O to 1 Ir"}, "top": {"eV_against_the_top_on_the_structures_mesh": 0.0, "parting_O4–H5_Å": 1.38, "bonded": "C to 1 Ir; O to 1 Ir; H to 1 Ir"}, "after": {"eV_against_the_top_on_the_structures_mesh": -0.52, "parting_O4–H5_Å": 2.57, "bonded": "C to 1 Ir; O to 1 Ir; H to 1 Ir"}}, "at_the_top": {"bonds_to_the_slab_Å": {"C1–Ir(s)": [2.09], "O4–Ir(s)": [2.1], "H5–Ir(s)": [1.81]}, "own_bonds_Å": {"C1–H2": 1.11, "C1–H3": 1.1, "C1–O4": 1.41}, "bader_charge_e": -0.21, "bader_charges_e": {"C1": 0.34, "H2": 0.06, "H3": 0.05, "O4": -0.91, "H5": 0.26}, "work_function_eV": {"clean": 5.53, "with_it": 5.33}, "d_band_centre_of_the_bonded_atoms_when_clean_eV": -2.01, "largest_move_of_a_slab_atom_Å": 0.08, "wavenumbers_cm-1": "1161i 171 198 273 406 513 619 871 916 1009 1105 1148 1372 2899 2982", "structure_Å": "C1 0.00 0.00 1.67; H2 -0.29 -0.65 2.51; H3 1.02 0.40 1.79; O4 -0.94 1.04 1.55; H5 -0.58 1.85 0.49; Ir(s) -0.14 -1.29 0.03; Ir(s) -2.26 0.42 0.04; Ir(s) -0.76 2.23 -1.27"}}, "run_times": ["a search for a fragment's poses with the learned potential PET-MAD (77 atoms): 138 s on 16 vCPUs (AMD EPYC).", "a search for a step's saddles with the learned potential PET-MAD (77 atoms): 441 s on 16 vCPUs (Intel Xeon).", "rev-vdW-DF2 search for a saddle and its ends in our DFT code, with the learned potential PET-MAD choosing the steps (77 atoms): 651 s on 16 vCPUs (AMD EPYC).", "rev-vdW-DF2 relaxation of a slab in our DFT code (72 atoms): 37 s on 16 vCPUs (AMD EPYC).", "rev-vdW-DF2 single point on a slab in our DFT code, with a search for lower electronic states, 3 runs (72 to 77 atoms): 23 to 1,386 s each on 16 vCPUs (AMD EPYC, Intel Xeon).", "r²SCAN+rVV10 single point on a slab in our DFT code, with a search for lower electronic states, 2 runs (72 to 77 atoms): 120 to 173 s each on 16 vCPUs (AMD EPYC).", "optB88-vdW single point on a slab in our DFT code, with a search for lower electronic states, 2 runs (72 to 77 atoms): 48 to 54 s each on 16 vCPUs (AMD EPYC).", "RPBE single point on a slab in our DFT code, with a search for lower electronic states, 2 runs (72 to 77 atoms): 37 to 65 s each on 16 vCPUs (AMD EPYC).", "searches for saddles and their ends with a learned potential, and not DFT (77 atoms): 17 s on one shared H100.", "rev-vdW-DF2 force constants of an adsorbate by finite differences in our DFT code (77 atoms): 520 s on 16 vCPUs (AMD EPYC)."]}